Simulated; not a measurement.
{"property": "capture of carriers at a defect's level", "host": "crystalline InGaZnO₄, with Ga and Zn ordered in rows", "formula": "InGaZnO4", "space_group": "P2/m", "defect": "F on a site of O next to Li on a site of Zn", "symbol": "F_O–Li_Zn", "level": "(+1/0)", "lies_on": "site 4 of O's 4 kinds (3 In and 1 Zn at a mean 2.12 Å in the crystal)", "method": "Every value is calculated by DFT, and not measured, in our plane-wave PAW DFT code. Each is under its method's name: the screened hybrid HSE06; DD-r²SCAN, which is r²SCAN with a share of 1/ε∞ = 0.247 of unscreened exact exchange; the middle-range hybrid HISS; or plain r²SCAN, whose gap is too narrow. The cell has 168 sites, on r²SCAN's lattice, with one mean-value k-point and smooth cutoffs centred on 510 eV (HSE06 and HISS) and 570 eV (DD-r²SCAN and r²SCAN). Each charge's start came from a search of many sites, shapes and spins in r²SCAN and HSE06, on an earlier build. HSE06 relaxed those starts. To find two states that a downhill path joins, one charge's structure is then given the other charge and relaxed. Each method relaxed both states at those spins, and followed each along the line through the minima, with closed shells kept unpolarised. Lower electronic states were searched for at both minima's structures, and not at the other points. The points take a looser SCF tolerance than the default, which moved a test's energy by under 0.2 meV. Where the carrier leaves its orbital on the defect, the difference of the two curves is extended as a straight line. Levels have Kumagai and Oba's correction (Phys. Rev. B 89, 195205), and count from that method's own band edges. The ions beyond the cell are added, as a second vibration that a point charge displaces, to the relaxation energies, Huang–Rhys factors, light, barriers and cross-sections. Cross-sections follow Alkauskas, Yan and Van de Walle (Phys. Rev. B 90, 075202), on each method's anharmonic curves. All take HSE06's electron–phonon coupling with the bands within 26 meV of the edge, uncorrected for the cell's charge, and a point charge's Sommerfeld factor at HSE06's harmonic mean mass. That analysis is by our own code. There is no spin–orbit coupling, dispersion term, vibrational entropy or narrowing of the gap by vibrations.", "lab_check": {"result": "This kind missed most of the marks that were set before it was compared with measurements. Only its levels passed. The figures are HSE06's, mostly for Si, Ge and GaN, and no gate oxide or silicon nitride was checked.", "levels": "Passed in HSE06 and DD-r²SCAN, and missed in the other two. 55 of 57 were found, and missed by 0.13 eV on average (10% of the gap), and by up to 0.67. DD-r²SCAN's missed by 0.13, HISS's by 0.18 and r²SCAN's by 0.28. Differences within a host missed by 0.14 eV, which is 90% of their mean size, though those over 0.2 eV had the right sign in 93% of pairs. The only three in oxides (Ga₂O₃ and ZnO) were all about 0.4 eV too shallow (34 to 71% of their depth). HSE06's gaps of GaN and AlN are 8% too narrow, and the other hybrids' 5 to 16% too wide. Oxides' gaps may be further off.", "relaxation_energies": "Missed. 20 were too large by 0.17 eV on average (53% of the measured mean), as an offset and not a factor, and the other hybrids' were larger still. In GaN about 0.07 eV of that comes from how the measured ones are defined. Changes within a host were good to 28%, and those over 0.1 eV had the right sign in 96% of pairs. Ten phonon energies were 37% too low, largely as they leave out the ions beyond the cell.", "light": "Missed. All 16 energies were too low, by 0.45 eV on average (17%; DD-r²SCAN's missed by 12% and HISS's by 11%) and by up to 1.3 in ZnO, though changes over 0.2 eV within a host all had the right sign. Ten widths in GaN were within 11% on average, but their order was unreliable.", "cross_sections": "Missed badly. 30 of 44 got a value. The 16 that release under three times their relaxation energy were off by a median factor of 10, and by up to 10⁵. The other 14 were off by a median factor of about 6,000, and by up to 10¹⁰ or more, nearly all too low, as were all 7 at attractive centres.", "barriers": "Missed. The cross-sections' own had a value for only 11, which missed by 0.02 eV on average, or as much as their size. Of the 16 classical barriers on the curves, 8 were under 0.1 eV, and the rest were 0.12 to 2.3 eV. So a high barrier or a small cross-section here doesn't show that the real capture is slow."}, "known_error": "A random sample, of 69 levels of 25 defects, was repeated in HSE06 in a cell about twice as large, at one k-point. In gaps over 2 eV the levels moved by 0.3% of the gap on average, the relaxation energies by 1.5% of their mean and the barriers by 5% of theirs. In narrower gaps those were 1.3%, 7% and 27%, the last mostly in a few cases. Cross-sections typically moved under twofold, but at worst by over 10⁵ (in Ge). By the later, fuller set of those repeats, about one in nine distances between the minima, and one in seven Huang–Rhys factors, moved by 10% or more. Searching 26 crossings in all coordinates changed their barriers by about 20% of their mean, and lowered 5 by over 0.1 eV. In a small cell, VASP's HSE06 repeated 172 sums of the two relaxation energies to 0.3% of their mean in the wider gaps, and to 0.5% in the narrower. In one more it ended in another electronic state, and was 55% higher. A barrier that rests on an extended curve is rough. Searching 61 defects again, with three times the random moves, found a lower state at 7 of their 183 stable charges (4%).", "definitions": "Q is the mass-weighted distance along the straight line from the higher charge's minimum (x = 0) to the lower's (x = 1). A charge's relaxation energy is its energy at the other's structure above its own minimum. Its phonon energy is from the cell's curvature along Q about that minimum, and its Huang–Rhys factor counts the phonons in its relaxation. A barrier on the curves is the least classical energy at which the two states meet, with the carrier at its band's edge. Tunnelling or a crossing off the line can make a real activation energy far lower, and a repulsive centre's field adds to it. Marcus's is (released − λ)²/4λ, for the mean relaxation energy λ, where the two are within twofold. A capture is inverted if it releases more than the final charge's relaxation energy. Light's energies are vertical ones, between the level and that band's edge. They're given where they lie in the gap and both charges keep the carrier on the defect, and don't show that it glows. A width is at half height, for a Gaussian. It takes one vibration along the line for all those in the cell, and so is narrower than they would give wherever soft and stiff ones both take part. A cross-section is for direct capture by many phonons alone, into one final structure, and is the coefficient over √(3kT/m), with the density-of-states mass. It leaves out capture through excited or hydrogen-like states, other vibrations, Auger capture and light, so a real one can be far larger. The carrier is taken to be in its band, though many oxides trap holes by themselves. A host's atom between the sites, with an empty site beside it, has sometimes just swung aside by about 1 Å, with its bonds whole. A small v is a vacancy.", "notes_with_values_in_HSE06_unless_they_name_another_method": ["Some of these results are doubtful; see the notes after them."], "band_gap_eV": {"HSE06": 3.02, "DD-r²SCAN": 4.08, "HISS": 4.04, "r²SCAN": 1.79}, "level_above_valence_band_eV": {"HSE06": 0.2, "DD-r²SCAN": 0.83, "HISS": 0.72}, "distance_between_the_minima_u½Å": {"HSE06": 2.69, "DD-r²SCAN": 2.92, "HISS": 2.97}, "longest_move_of_an_atom_Å": {"HSE06": 0.14, "DD-r²SCAN": 0.16, "HISS": 0.16}, "part_of_each_relaxation_energy_from_ions_beyond_the_cell_eV": 0.26, "states": [{"charge": 1, "net_spin_μB": 1, "structure_in_HSE06": "One F lies on a 4-fold site of O, with 1 Li at 2.08 Å, 3 In at 2.28 to 2.32 Å and 4 O at 2.81 to 2.86 Å. One Li lies on a 5-fold site of Zn, with 4 O at 1.90 to 2.13 Å and 1 F at 2.08 Å. Those two atoms are 2.08 Å apart.", "relaxation_is_a_rough_one_from_an_extended_curve_in": "HSE06, DD-r²SCAN and HISS", "relaxation_energy_eV": {"HSE06": 0.88, "DD-r²SCAN": 1.04, "HISS": 1.19}, "phonon_energy_meV": {"HSE06": 28, "DD-r²SCAN": 30, "HISS": 31}, "Huang_Rhys_factor": {"HSE06": 26.0, "DD-r²SCAN": 30.0, "HISS": 34.0}}, {"charge": 0, "net_spin_μB": 0, "structure_in_HSE06": "One F lies on a 4-fold site of O, with 1 Li at 2.11 Å, 3 In at 2.27 to 2.29 Å and 4 O at 2.79 to 2.92 Å. One Li lies on a 5-fold site of Zn, with 4 O at 1.95 to 2.18 Å and 1 F at 2.11 Å. Those two atoms are 2.11 Å apart.", "relaxation_energy_eV": {"HSE06": 1.19, "DD-r²SCAN": 1.35, "HISS": 1.43}, "phonon_energy_meV": {"HSE06": 34, "DD-r²SCAN": 34, "HISS": 35}, "Huang_Rhys_factor": {"HSE06": 31.0, "DD-r²SCAN": 36.0, "HISS": 37.0}}], "electron_capture": {"reaction": "F_O–Li_Zn(+1) + e⁻ → F_O–Li_Zn(0)", "centre": "attractive", "energy_released_eV": {"HSE06": 2.82, "DD-r²SCAN": 3.25, "HISS": 3.32}, "Marcus's_barrier_eV": {"HSE06": 0.77, "DD-r²SCAN": 0.88, "HISS": 0.78}, "emitted_light_eV": {"HSE06": 1.63, "DD-r²SCAN": 1.9, "HISS": 1.9}, "its_width_at_0_K_eV": {"HSE06": 0.54, "DD-r²SCAN": 0.55, "HISS": 0.56}, "doubts_on_the_cross_section": "The coupling along the line is very weak, as it is where symmetry forbids it, so other vibrations, or a band just past the edge, may carry the capture. An attractive centre often captures much faster through its hydrogen-like states.", "direct_multiphonon_cross_section_at_300_K_cm²": {"HSE06": 8.9e-23, "DD-r²SCAN": 1.9e-24, "HISS": 3.3e-24}, "its_range_among_the_hybrids_in_decades": 1.7, "in_HSE06": {"coupling_eV_per_u½Å": 0.0017, "coupling_taken_at": "F_O–Li_Zn(+1)", "Sommerfeld_factor_at_300_K": 6.9, "coefficient_at_300_K_cm³_per_s": 2.1e-15, "cross_section_cm²": {"150 K": 3.4e-24, "450 K": 1.1e-21}, "its_activation_energy_near_300_K_eV": 0.16}}, "hole_capture": {"reaction": "F_O–Li_Zn(0) + h⁺ → F_O–Li_Zn(+1)", "centre": "neutral", "energy_released_eV": {"HSE06": 0.2, "DD-r²SCAN": 0.83, "HISS": 0.72}, "barrier_rests_on_an_extended_curve_in": "HSE06, DD-r²SCAN and HISS", "barrier_on_the_curves_eV": {"DD-r²SCAN": 0.01, "HISS": 0.06}, "Marcus's_barrier_eV": {"HSE06": 0.17, "DD-r²SCAN": 0.03, "HISS": 0.07}, "absorbed_light_that_frees_the_carrier_eV": {"HSE06": 1.39, "DD-r²SCAN": 2.18, "HISS": 2.15}, "direct_multiphonon_cross_section_at_300_K_cm²": {"HSE06": 6e-17, "DD-r²SCAN": 1.4e-14, "HISS": 2.6e-15}, "its_range_among_the_hybrids_in_decades": 2.4, "in_HSE06": {"coupling_eV_per_u½Å": 0.026, "coupling_taken_at": "F_O–Li_Zn(+1)", "Sommerfeld_factor_at_300_K": 1.0, "coefficient_at_300_K_cm³_per_s": 4.9e-10, "cross_section_cm²": {"150 K": 5.1e-18, "450 K": 1.9e-16}, "its_activation_energy_near_300_K_eV": 0.08}}, "agreement_between_methods": {"the_level_lies": {"in the gap's lower half": "HSE06, DD-r²SCAN and HISS"}, "the_lower_barrier_on_the_curves_is": {"the hole's": "HSE06, DD-r²SCAN and HISS"}, "the_electron's_capture_is": {"inverted": "HSE06, DD-r²SCAN and HISS"}, "the_hole's_capture_is": {"not inverted": "HSE06, DD-r²SCAN and HISS"}, "range_of_λ_among_the_hybrids_as_percent_of_its_mean": 23}, "atoms_in_HSE06": {"orbital_that_takes_the_carrier": "By Löwdin's projections at x = 0.5 and one k-point, which can make like atoms differ, it has 58% on O4 (mostly p) and 5% on O6 (mostly p), and 5% on the half of the atoms that is furthest from the defect.", "bonds_and_near_distances_that_change_most_Å_from_+1_to_0": ["Zn1–O4 2.532 → 2.285", "O4–Li1 2.134 → 1.991", "Ga2–O4 1.970 → 1.862", "Ga1–O4 1.971 → 1.863", "Zn1–O8 1.929 → 2.018", "Ga2–O7 2.094 → 2.173"], "columns": "atom | place at x = 0, in Å from the defect's middle | move to x = 1, in Å | moments at x = 0 and 1, in μB | Bader charges likewise", "nearest_atoms": ["F1 | -0.08 -0.04 -1.04 | 0.03 0.01 -0.02 | 0.00 0.00 | -0.82 -0.82", "Li1 | 0.08 0.04 1.04 | -0.09 -0.06 0.01 | 0.00 0.00 | 0.90 0.90", "O1 | 1.69 -0.93 1.25 | 0.00 0.00 0.01 | 0.00 0.00 | -1.37 -1.37", "O2 | 0.05 1.93 1.24 | -0.01 -0.01 0.01 | 0.00 0.00 | -1.37 -1.37", "O3 | 0.03 0.01 3.17 | 0.04 0.01 0.06 | 0.01 0.00 | -1.35 -1.36", "O4 | -1.77 -1.03 1.01 | 0.03 0.02 0.11 | 0.76 0.00 | -0.85 -1.37", "In1 | -1.74 -1.01 -2.26 | -0.01 -0.01 0.05 | 0.00 0.00 | 2.00 2.00", "In2 | 1.69 -1.00 -2.18 | 0.00 0.00 -0.01 | 0.00 0.00 | 1.99 1.99", "In3 | -0.02 1.97 -2.19 | 0.00 -0.01 0.00 | 0.00 0.00 | 1.99 1.99", "O5 | 1.60 0.92 -3.08 | 0.00 0.00 -0.01 | 0.00 0.00 | -1.29 -1.30", "Zn1 | -1.63 -0.95 3.53 | -0.01 -0.01 -0.14 | 0.02 0.00 | 1.34 1.36", "Ga1 | -3.43 0.02 0.88 | 0.11 -0.07 0.02 | 0.00 0.00 | 1.99 1.99", "Ga2 | -1.70 -2.99 0.89 | 0.00 0.14 0.01 | 0.00 0.00 | 1.99 1.99", "O6 | -3.32 -0.07 2.97 | -0.06 0.03 0.10 | 0.04 0.00 | -1.31 -1.34", "O7 | -1.72 -2.85 2.98 | 0.00 -0.07 0.09 | 0.04 0.00 | -1.31 -1.34", "O8 | -1.64 -0.95 5.46 | 0.00 0.00 -0.05 | 0.01 0.00 | -1.31 -1.31"]}, "curves_in_HSE06": {"columns": "x | Q in u½Å | the cell's energy in eV above its own minimum, of F_O–Li_Zn(+1) | of F_O–Li_Zn(0). Brackets mark a point that the curve leaves out, as one charge's electrons are changing their state there or before it, and a dash one that wasn't obtained.", "points": ["-1.88 | -5.05 | 2.597 | 6.550", "-1.38 | -3.71 | 1.400 | 4.726", "-0.91 | -2.46 | 0.607 | 3.178", "-0.48 | -1.29 | 0.162 | 1.957", "0.00 | 0.00 | 0.000 | 0.927", "0.25 | 0.67 | 0.040 | 0.531", "0.50 | 1.35 | 0.143 | 0.240", "0.75 | 2.02 | (0.259) | 0.061", "1.00 | 2.69 | (0.312) | 0.000", "1.38 | 3.71 | (0.463) | 0.148", "1.76 | 4.74 | (0.904) | 0.612", "2.14 | 5.75 | – | 1.414", "2.52 | 6.78 | – | 2.618"]}, "host_crystal": {"primitive_cell_Å": ["6.6346 0.0248 0.0275", "-1.6479 2.8543 0.0000", "1.6985 0.9806 8.6074"], "supercell_matrix": [[-2, -3, 1], [0, 3, -1], [-1, -3, -1]], "nearest_image_Å": 13.2, "means_over_directions_in_r²SCAN": {"optical_permittivity": 4.05, "static_permittivity": 11.9, "mean_longitudinal_optical_phonon_meV": 70}, "masses_of_one_band_and_valley_in_HSE06": {"electron": {"density_of_states": 0.25, "harmonic_mean": 0.25}, "hole": {"density_of_states": 2.1, "harmonic_mean": 1.7}}}, "notes_on_the_results": {"notes_with_values_in_HSE06_unless_they_name_another_method": ["This F_O–Li_Zn(+1) lies 0.16 eV above the lowest that was found at that charge, and so is metastable. The level between the two charges' lowest states is at 0.36 eV from the valence band's edge.", "In r²SCAN a carrier spread over the cell on relaxing, so there are no values."]}, "run_times": ["HSE06 relaxation and search for lower electronic states in our DFT code, 3 runs (168 atoms): 23 to 33 s each on one H100.", "HSE06 in our DFT code: both charges' relaxations, the points of both curves, and the searches for lower electronic states (168 atoms): 223 s on one H100.", "HSE06 relaxation of the perfect supercell, and band edges in the primitive cell, in our DFT code (168 atoms): 20 s on one H200.", "HSE06 electron–phonon couplings with the band edges in our DFT code (168 atoms): 117 s on one H100.", "DD-r²SCAN in our DFT code: both charges' relaxations, the points of both curves, and the searches for lower electronic states (168 atoms): 302 s on one H100.", "DD-r²SCAN relaxation of the perfect supercell, and band edges in the primitive cell, in our DFT code (168 atoms): 20 s on one H200.", "HISS in our DFT code: both charges' relaxations, the points of both curves, and the searches for lower electronic states (168 atoms): 328 s on one H100.", "HISS relaxation of the perfect supercell, and band edges in the primitive cell, in our DFT code (168 atoms): 41 s on one H200.", "r²SCAN in our DFT code: both charges' relaxations, the points of both curves, and the searches for lower electronic states (168 atoms): 937 s on 32 vCPUs (Intel Xeon 6975P-C).", "r²SCAN relaxation of the perfect supercell, and band edges in the primitive cell, in our DFT code (168 atoms): 36 s on 32 vCPUs (AMD EPYC)."]}